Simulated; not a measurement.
{"formula": "YNi2Sb", "space_group": "P6_3/mmc", "property": "relaxed structure and formation energy", "method": {"name": "r²SCAN", "program": "dft", "known_error": "On magnetic metals in our tests, it missed measured formation enthalpies by 0.08 eV per atom and volumes by 2% on average. Its competing phases and elements may have used any of our builds. Put on one zero, their energies agreed within 0.13 meV per atom in nine of ten, but about one magnetic run in fifty ended in another state."}, "notes": ["A learned potential took the relaxation's first steps, and DFT finished it. No distortion of lower symmetry was looked for, except any that an order of spins or orbitals brings, so the crystal may be unstable against one.", "The values with spin–orbit coupling rest on a further run, with no atom moved and the spins started along c. All the others leave it out.", "The hull is built from a list of measured and predicted phases of these elements, in the same method. Most of those were relaxed by a learned potential and then loosely by DFT, which in a few left the potential's cell as it was.", "In our tests the cohesive energies of 22 transition metals missed by 0.4 eV per atom on average, and a compound carries its elements' errors in proportion.", "The states at the Fermi level are averaged over about 0.1 eV.", "The formation energy is relative to hcp Y (ferromagnetic in r²SCAN, unlike the real metal; the moments lower that metal by about 40 meV per Y atom), ferromagnetic fcc Ni and rhombohedral Sb.", "Our list of phases has no other structure of this formula, so none was compared."], "caution": "Some of these results are doubtful; see the notes after them.", "structure": {"cell": {"a": 4.272, "c": 8.833}, "sites": [["Y", "2c", "1/3", "2/3", 0.25], ["Ni", "4f", "1/3", "2/3", 0.5819], ["Sb", "2a", 0, 0, 0]], "relaxed_in": "r²SCAN", "before_relaxation": {"source": "a calculated one from the Alexandria database", "space_group": "P6_3/mmc", "cell": {"a": 4.309, "c": 8.852}, "sites": [["Y", "2c", "1/3", "2/3", 0.25], ["Ni", "4f", "1/3", "2/3", 0.5849], ["Sb", "2a", 0, 0, 0]]}}, "values": {"formation_energy_eV_per_atom": -0.606, "energy_above_hull_meV_per_atom": 137, "cohesive_energy_eV_per_atom": 4.6, "band_gap_eV": 0.0, "states_at_fermi_level_per_eV_per_atom": 0.47, "unenhanced_sommerfeld_coefficient_mJ_per_K2_per_mol_of_atoms": 1.11, "density_g_per_cm3": 7.8, "volume_Å3_per_atom": 17.45, "magnetic_order": "ferromagnetic", "kind_of_order_is_decided_in_this_method": true, "net_moment_μB_per_formula_unit": 0.36, "formation_energy_with_spin_orbit_eV_per_atom": -0.604, "band_gap_with_spin_orbit_eV": 0.0, "states_at_fermi_level_with_spin_orbit_per_eV_per_atom": 0.48, "dimensions_of_bonding": 3, "is_polar": false, "nearest_neighbours_Å": {"Ni–Sb": 2.57, "Y–Ni": 2.88}, "neighbours": {"Y": "8 Ni (6 at 2.88 and 2 at 2.93 Å) and 6 Sb at 3.31 Å", "Ni": "3 Sb at 2.57 Å, 4 Ni (3 at 2.86 and 1 at 2.97 Å) and 4 Y (3 at 2.88 and 1 at 2.93 Å)", "Sb": "6 Ni at 2.57 Å and 6 Y at 3.31 Å"}, "lowest_mixture_of_other_formulas": [{"formula": "YNiSb", "space_group": "F-43m", "share_of_atoms": 0.75, "formation_energy_eV_per_atom": -0.99, "structure_is_from": "the Materials Project"}, {"formula": "Ni", "share_of_atoms": 0.25}], "energy_above_that_mixture_meV_per_atom": 137}, "notes_on_the_results": {"notes": ["DFT often gives a metal weak moments that the real one lacks, so this one's may not be real."]}, "run_times": {"relaxation_and_ground_state": ["The learned potential PET-OMat, first guess at the structure, which DFT may not use (8 atoms): 8 s on 4 vCPUs (Intel Xeon).", "r²SCAN single point, 8 runs (8 atoms): from 12 s (256 k-points, light settings) to 44 s (864 k-points, spin-polarised) on 4 vCPUs (Intel Xeon), summing to 3.5 min.", "r²SCAN single point, 4 runs (16 atoms, 128 k-points, spin-polarised, light settings): 18 to 22 s each on 16 vCPUs (Intel Xeon), summing to 82 s.", "r²SCAN relaxation, 2 runs (8 atoms, 5 steps): 12 s (864 k-points) and 16 s (405 k-points, spin-polarised) on 16 vCPUs (Intel Xeon).", "r²SCAN single point with band energies (8 atoms, 864 k-points, bands at 147 k-points, spin-polarised): 30 s on 16 vCPUs (Intel Xeon).", "r²SCAN single point with density of states (8 atoms, 196 k-points, 1,568-point k-mesh for the density of states, spin-polarised): 12 s on 16 vCPUs (Intel Xeon).", "r²SCAN+SOC single point with density of states (8 atoms, 196 k-points, 1,568-point k-mesh for the density of states): 26 s on 16 vCPUs (Intel Xeon).", "Together these used 62 vCPU-minutes."]}}